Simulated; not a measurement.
{"formula": "Cu2ZnGeS4", "space_group": "I-42m", "property": "quasiparticle band gap", "method": {"name": "G₀W₀ from r²SCAN with the DFT code's correction for the incomplete basis, without phonons or spin–orbit coupling, but for the values that name the coupling", "program": "The DFT code, with the basis correction from", "known_error": "In our tests on 40 compounds of Cu, G₀W₀ from r²SCAN with the basis correction and the self-energy's diagonal alone missed 26 measured band gaps by 0.3 eV on average (by 14% in the median) and by 0.8 at worst, and was too wide in 6 and too narrow in 20. It lay from 0.19 eV below to 0.78 eV above the 14 measured optical gaps, which excitons can lower, and differed from them by 7% in the median. Spin–orbit coupling was included in those tests."}, "notes": ["For the gap with spin–orbit coupling, each band edge is moved as the coupling moves it in r²SCAN."], "structure": {"cell": {"a": 5.28, "c": 10.626}, "sites": [["Cu", "4d", 0, 0.5, 0.25], ["Zn", "2a", 0, 0, 0], ["Ge", "2b", 0, 0, 0.5], ["S", "8i", 0.2422, 0.2422, 0.373]], "relaxed_in": "r²SCAN", "starting_structure": "a calculated one from the Materials Project"}, "values": {"band_gap_eV": 1.64, "gap_type": "direct", "valence_top_at": "Γ", "conduction_bottom_at": "Γ", "least_direct_gap_eV": 1.64, "numerical_error_eV": 0.25, "quasiparticle_weight_at_valence_top": 0.7, "quasiparticle_weight_at_conduction_bottom": 0.77, "gap_between_the_same_states_in_r²SCAN_eV": 0.78, "gap_between_the_same_states_with_bare_exchange_eV": 9.6, "band_gap_with_spin_orbit_eV": 1.62, "least_direct_gap_with_spin_orbit_eV": 1.62}, "measured": ["Measured: band gap 2.25 eV (stannite, 300 K, direct)."], "ground_state": {"method": "r²SCAN", "program": "dft", "energy_above_hull_meV_per_atom": 0, "band_gap_eV": 0.78, "magnetic_order": "none"}, "notes_on_the_results": {"notes": ["On 75 k-points, with the screening and the empty bands cut off at 100 eV, G₀W₀'s gap is an unconverged 1.23 eV between the final edge states. Extrapolating the mesh, from 32 and 75 points, changes that by +0.05 eV. The DFT code's own correction for the incomplete basis, taken from two further runs on that finer mesh, one without it and one with it and with the program's own choice of bands and screening cutoff, changes it by +0.35 eV. The numerical error is about ±0.25 eV, mostly from the basis. The basis's share of that error isn't measured for this crystal, but is taken as 40% of the correction, and at least 0.25 eV.", "The compact d levels of Cu and Zn converge very slowly with the basis in GW, so where they form a band edge, the gap rests on the DFT code's correction for that basis, and may be off by a few tenths of an eV. Its accuracy isn't established for Zn, where the error may be larger.", "Spin–orbit coupling changes r²SCAN's gap by under 0.02 eV.", "As is usual, this G₀W₀ takes only the self-energy's diagonal, and linearises the quasiparticle equation. The weights Z are from the runs without the basis correction.", "The DFT code gives the quasiparticle levels and their correction for the basis, and our own scripts extrapolate them in k-points and interpolate them onto a denser mesh of k-points."]}, "run_times": {"this_property": ["G₀W₀@r²SCAN quasiparticle energies with their ground state, 2 runs (8 atoms, 380 bands, 100 eV screening cutoff): 1.8 min (32 k-points) and 4.9 min (75 k-points) on 4 vCPUs (AMD EPYC).", "r²SCAN single point with band energies (8 atoms, 147 k-points, bands at 11 k-points): 6 s on 4 vCPUs (AMD EPYC).", "G₀W₀@r²SCAN quasiparticle energies without the basis correction, with their ground state (8 atoms, 75 k-points, 380 bands, 100 eV screening cutoff): 36 s on 4 vCPUs (AMD EPYC).", "G₀W₀@r²SCAN quasiparticle energies with the basis correction, with their ground state (8 atoms, 75 k-points, 245 bands, 100 eV screening cutoff): 35 s on 4 vCPUs (AMD EPYC).", "r²SCAN+SOC single point with band energies (8 atoms, 5×5×5 k-mesh, with a search for the band edges): 34 s on 16 vCPUs (AMD EPYC).", "Together these used 41 vCPU-minutes."]}}